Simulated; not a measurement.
{"formula": "Y2C2F", "space_group": "C2/c", "property": "orbital make-up of the electronic states", "method": {"name": "r²SCAN, with Löwdin's projections of the states", "program": "our DFT code", "known_error": "In our tests on 61 crystals, our DFT code and VASP agreed within 0.05 eV on a centre and 1 point on a share nine times in ten, but another choice of orbitals often changes a share by 10 to 60% of itself, and typically moves a centre by 0.1 eV, or by 0.3 for an early metal's d and 0.7 for a metal's p."}, "notes": ["Our DFT code projects the states on free atoms' orbitals, made orthogonal by Löwdin's method, and our own script averages over energy, so counts and shares are approximate.", "A shell's centre is the mean energy of the middle 80% of its filled states, over all its element's atoms, and its marks are the means around their 10% and 90% points. Its count includes its share of the bonds, so a formally empty shell has one too.", "What a shell has below the lowest energy that is counted, as in the 2s bands of N, O and F, is left out, so its count can be short.", "Energies are from the Fermi level, and states are counted down to −12 eV. A shell may have gaps between its marks, so its centre is a mean and needn't be a level. Weight in a distant band can pull a mark far out, and the centre too.", "Densities of states are of both spins, and are converged to about 5%, except beside narrow peaks and in dips. Those at the Fermi level are averaged over about 0.1 eV, so beside a steep edge they take in its tail.", "The rest of the states lies in shells that aren't named, such as most elements' outer s, or in no orbital, as between the atoms. Most metals' empty p shells aren't projected on, so their neighbours' counts and shares take in part of that weight.", "The d shell of Y is wide enough to take in part of the neighbours' states, so its weight in the filled states and at the Fermi level can be too high."], "structure": {"cell": {"a": 12.503, "b": 4.274, "c": 6.318, "beta": 108.88}, "sites": [["Y", "8f", 0.1425, 0.1779, 0.111], ["C", "8f", 0.2189, 0.3763, 0.5148], ["F", "4e", 0, 0.9532, 0.25]], "relaxed_in": "r²SCAN", "starting_structure": "a calculated one from the Alexandria database"}, "values": {"filled_shells": {"Y 4d": {"electrons_per_atom": 1.7, "centre_eV": -3.25, "lower_mark_eV": -8.0, "upper_mark_eV": -0.5}, "C 2p": {"electrons_per_atom": 3.0, "centre_eV": -4.1, "lower_mark_eV": -6.3, "upper_mark_eV": -1.0}, "F 2p": {"electrons_per_atom": 5.6, "centre_eV": -8.29, "lower_mark_eV": -8.7, "upper_mark_eV": -7.7}}, "states_at_the_fermi_level_per_eV_per_atom": 0.24, "mean_states_per_eV_per_atom_in_ranges_from_the_fermi_level": {"−1.5 to 0 eV": 0.36, "−0.3 to 0 eV": 0.26, "0 to 0.3 eV": 0.25, "0 to 1.5 eV": 0.25}, "shares_at_the_fermi_level_percent": {"Y 4d": 54, "C 2p": 35, "F 2p": 2, "the rest": 9}, "states_at_the_fermi_level_per_eV_per_atom_of_its_element": {"Y 4d": 0.32, "C 2p": 0.21, "F 2p": 0.027}}, "ground_state": {"method": "r²SCAN", "program": "our DFT code", "energy_above_hull_meV_per_atom": 105, "magnetic_order": "none"}, "notes_on_the_results": {"notes": ["Within 1.5 eV of the Fermi level the density of states, per eV and atom and averaged over about 0.1 eV, is highest (0.60) at −1.15 eV. It stays above half of that from −1.48 to −0.88 eV. Within 1.5 eV of the Fermi level it is lowest (0.16) at +0.75 eV."]}, "run_times": {"this_property": ["Our DFT code, r²SCAN single point with density of states (10 atoms, 486 k-points, 2,816-point k-mesh for the density of states): 34 s on 16 vCPUs (AMD EPYC)."]}}